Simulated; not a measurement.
{"formula": "Zr4ZnGeC2", "space_group": "P-6m2", "property": "plasma frequency and Fermi velocity", "method": {"name": "r²SCAN", "program": "The DFT code and BoltzTraP2 26.3.1", "known_error": "In our tests on 28 metals, its plasma frequencies missed the measured ones by 13% in the median and were mostly too high, most of all in the magnets Fe and FeSn, at 1.7 and 2.6 times the measured."}, "notes": ["BoltzTraP2 interpolated the bands from 882 irreducible k-points. The sums over the Fermi surface are at 300 K, without spin–orbit coupling. The plasma frequency is Drude's, unscreened. All electrons are taken to have one mean free path λ, which isn't calculated. Correlations that make electrons heavier are left out."], "values": {"plasma_frequency_eV": 3.43, "rms_fermi_velocity_1e5_m_per_s": 3.87, "resistivity_times_mean_free_path_1e-16_ohm_m2": 19.3, "lowest_plasma_frequency_eV": 1.21, "highest_plasma_frequency_eV": 4.11, "resistivity_times_mean_free_path_along_best_axis_1e-16_ohm_m2": 13.9, "resistivity_times_mean_free_path_along_worst_axis_1e-16_ohm_m2": 90.8}, "structure": {"cell": {"a": 3.332, "c": 14}, "sites": [["Zr", "2g", 0, 0, 0.3453], ["Zr", "2h", "1/3", "2/3", 0.1638], ["Zn", "1a", 0, 0, 0], ["Ge", "1d", "1/3", "2/3", 0.5], ["C", "2i", "2/3", "1/3", 0.2543]], "relaxed_in": "r²SCAN", "starting_structure": "a calculated one from the Open Quantum Materials Database"}, "ground_state": {"method": "r²SCAN", "program": "dft", "energy_above_hull_meV_per_atom": 123, "magnetic_order": "none"}, "notes_on_the_results": {"notes": ["The plasma frequency is 4.11 eV in the ab plane and 1.21 along c, with a root mean square of 3.43. On their own k-mesh, these sums have 0.50 states per eV and atom at the Fermi level.", "The resistivity times λ is 13.9 × 10⁻¹⁶ Ω m² in the ab plane and 90.8 along c, with a harmonic mean of 19.3."]}, "run_times": {"this_property": ["r²SCAN single point with band energies, 2 runs (8 atoms, 432 k-points): 22 s (bands at 72 k-points) and 35 s (bands at 132 k-points) on 4 vCPUs (Intel Xeon).", "r²SCAN single point with band energies, 5 runs (8 atoms, 432 k-points): from 12 s to 26 s (both of those: bands at 320 k-points) on 16 vCPUs, summing to 95 s.", "BoltzTraP2, band interpolation and Boltzmann transport, 4 runs (8 atoms, 6 bands): from 4 s (72 irreducible k-points) to 8 s (882 irreducible k-points) on 4 vCPUs (AMD EPYC), summing to 21 s.", "Together these used 31 vCPU-minutes."]}}